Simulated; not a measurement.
{"material": "amorphous Mg₀.₈Si₀.₂O₁.₀₃N₀.₁₁ on 4H-SiC", "family": "amorphous insulators on GaN and silicon carbide", "design": {"channel": "4H-SiC", "host": "Mg", "guest": "Si", "share": 0.2, "nitrogen": 0.1}, "what": "one cell of amorphous Mg₀.₈Si₀.₂O₁.₀₃N₀.₁₁", "formula": "Mg48N6O63Si12", "method": "Quenched from the melt with the learned potential PET-MAD, which also gave the vibrations, and relaxed with its cell in r²SCAN (our DFT code). The gap with vibrations is from one snapshot, so its difference from the gap at rest is noisy. A gap is at Γ. It passes over one filled level for every 20 anions, and up to as many empty ones that are spread over fewer than ten atoms. The optical permittivity is from r²SCAN in VASP.", "check_against_measurements": {"summary": "Barriers for holes were compared with 18 photoemission values from three groups, mostly of simple oxides on GaN. A change of insulator within one group's values was 0.63 eV off, against 1.03 eV for predicting no change, but among the metal oxides alone it was hardly better than predicting no change. Barriers for electrons failed the same check (1.6 eV off, no better than no change), and oxynitrides, the interface's own dipole and the other properties are unchecked.", "properties": {"barrier for holes": {"bar": "missed, with an error in a change of 0.63 eV, where 0.5 was allowed and predicting no change gives 1.03", "least_change_taken_as_resolved": "0.65 eV"}}, "failed": {"barrier for electrons": "an error in a change of 1.63 eV, against a bar of 0.50 and 1.60 for predicting no change"}}, "known_limit": "Against 12 measured cases on GaN and SiC, ten of this method's conduction edges were within about 0.8 eV, as often high as low. MgO's was about 3 eV too low, and that of an oxide of Al and Ti 1.5 eV too high. So a change in the barrier for electrons between insulators was no better than predicting none.", "caveats": ["By our own rule, a cell is partly crystallised if its cations' strongest Bragg peak is over half a perfect crystal's. Glassy ones have 0.15 to 0.4 of it, and some lie between.", "The hybrid's gaps of these glasses can miss those of real films by about 2 eV either way. Silica's is 9.9 eV against a measured 8.9 (Afanas'ev and Stesmans, 2000), and MgO's barriers on GaN are 2.3 eV for holes and 0.1 for electrons, against a measured 1.2 and 2.8 (Supardan and colleagues, 2019)."], "quench_ps": 14.4, "partly_crystallised": false, "density_g_cm3": 2.804, "optical_permittivity_zz": 2.782, "gap_ev": {"r2scan": 3.439, "hse06": 4.339, "dielectric_dependent_pbe0": 6.03, "dielectric_dependent_pbe0_with_vibrations": 5.891}, "cations": {"Mg": {"anions_around": 4.521, "median_bond_angstrom": 2.033}, "Si": {"anions_around": 4.0, "median_bond_angstrom": 1.648}}, "largest_force_left_ev_angstrom": 0.034, "structure_from_learned_potential": {"lattice_angstrom": [[11.533, 0.0, 0.0], [0.0, 11.533, 0.0], [0.0, 0.0, 11.533]], "sites_fractional": [["O", 0.6086, 0.941, 0.8842], ["O", 0.4366, 0.4996, 0.3657], ["N", 0.2813, 0.8163, 0.1349], ["Mg", 0.8254, 0.8101, 0.5552], ["O", 0.544, 0.53, 0.5969], ["Mg", 0.1246, 0.0062, 0.9191], ["O", 0.8906, 0.0681, 0.5969], ["O", 0.5077, 0.7446, 0.5531], ["Mg", 0.7672, 0.9447, 0.3456], ["O", 0.8809, 0.359, 0.304], ["O", 0.8853, 0.5251, 0.1273], ["N", 0.2398, 0.068, 0.4873], ["O", 0.4781, 0.0327, 0.4442], ["O", 0.934, 0.1709, 0.106], ["Mg", 0.0446, 0.3546, 0.3573], ["O", 0.9229, 0.8859, 0.4275], ["O", 0.3928, 0.782, 0.9319], ["Mg", 0.0616, 0.5119, 0.1206], ["O", 0.8088, 0.2532, 0.8382], ["Si", 0.9372, 0.7812, 0.329], ["Mg", 0.0521, 0.6461, 0.8893], ["Mg", 0.3489, 0.1724, 0.9929], ["O", 0.4026, 0.1605, 0.7441], ["Mg", 0.5644, 0.1812, 0.4222], ["Mg", 0.1025, 0.7851, 0.1253], ["Mg", 0.511, 0.019, 0.2438], ["Mg", 0.294, 0.0548, 0.6546], ["Si", 0.1581, 0.8712, 0.7052], ["Mg", 0.9476, 0.8477, 0.8273], ["O", 0.0957, 0.0224, 0.3022], ["O", 0.1236, 0.644, 0.0381], ["Mg", 0.7857, 0.6565, 0.7846], ["Mg", 0.3282, 0.739, 0.293], ["Mg", 0.794, 0.6148, 0.0214], ["O", 0.7133, 0.9387, 0.5199], ["Mg", 0.6262, 0.4399, 0.4705], ["O", 0.8919, 0.5344, 0.7127], ["Mg", 0.5013, 0.3705, 0.6522], ["Si", 0.5897, 0.013, 0.0046], ["Mg", 0.1906, 0.2364, 0.5115], ["O", 0.1024, 0.9982, 0.7405], ["N", 0.4977, 0.9294, 0.0864], ["O", 0.7273, 0.6652, 0.5866], ["Mg", 0.4029, 0.7625, 0.7451], ["O", 0.1943, 0.2084, 0.6778], ["Mg", 0.0198, 0.1614, 0.6658], ["Mg", 0.4, 0.5976, 0.5147], ["N", 0.1153, 0.5066, 0.8041], ["Mg", 0.1476, 0.8948, 0.424], ["Mg", 0.7496, 0.1532, 0.1876], ["Mg", 0.8177, 0.3623, 0.7078], ["Si", 0.3432, 0.0097, 0.4062], ["O", 0.582, 0.3505, 0.8008], ["O", 0.0629, 0.9405, 0.0667], ["Si", 0.0602, 0.2132, 0.055], ["Mg", 0.59, 0.7955, 0.1777], ["Mg", 0.091, 0.3387, 0.8665], ["O", 0.5267, 0.3118, 0.5051], ["Mg", 0.571, 0.1733, 0.7982], ["Mg", 0.8753, 0.354, 0.1325], ["O", 0.3212, 0.6309, 0.6757], ["O", 0.6574, 0.5258, 0.3213], ["O", 0.783, 0.406, 0.5408], ["O", 0.7214, 0.5218, 0.9018], ["Si", 0.5935, 0.6608, 0.6319], ["Mg", 0.5561, 0.8816, 0.4664], ["O", 0.6865, 0.7479, 0.0493], ["O", 0.0459, 0.3541, 0.0439], ["O", 0.25, 0.6273, 0.4251], ["Si", 0.302, 0.26, 0.7548], ["Mg", 0.1821, 0.6525, 0.5888], ["Mg", 0.2076, 0.9881, 0.1589], ["Si", 0.3655, 0.8833, 0.0335], ["O", 0.0979, 0.4928, 0.2806], ["O", 0.8775, 0.8426, 0.212], ["O", 0.0792, 0.7711, 0.3017], ["Si", 0.7501, 0.0668, 0.5779], ["Mg", 0.9702, 0.0667, 0.4259], ["O", 0.1079, 0.7897, 0.8097], ["O", 0.7207, 0.1641, 0.4834], ["Mg", 0.8415, 0.2765, 0.4464], ["O", 0.8956, 0.7141, 0.9238], ["Mg", 0.5724, 0.779, 0.9241], ["O", 0.7239, 0.2949, 0.0841], ["O", 0.4878, 0.6789, 0.2417], ["Mg", 0.8277, 0.5278, 0.2874], ["Si", 0.5278, 0.5467, 0.2701], ["O", 0.0519, 0.1663, 0.9201], ["O", 0.8283, 0.8186, 0.7193], ["Mg", 0.8674, 0.1334, 0.9379], ["O", 0.0567, 0.5307, 0.5636], ["Mg", 0.7105, 0.3535, 0.925], ["O", 0.2573, 0.2769, 0.8858], ["O", 0.1747, 0.1687, 0.1219], ["Mg", 0.5608, 0.5206, 0.8491], ["O", 0.3417, 0.3818, 0.6994], ["O", 0.8508, 0.08, 0.3016], ["Mg", 0.0776, 0.6128, 0.3879], ["Si", 0.3992, 0.45, 0.0715], ["O", 0.8669, 0.9701, 0.9038], ["N", 0.5753, 0.6858, 0.7752], ["O", 0.6783, 0.079, 0.6981], ["O", 0.5883, 0.1695, 0.2525], ["O", 0.2984, 0.8928, 0.7082], ["O", 0.4021, 0.3111, 0.0744], ["O", 0.5247, 0.4712, 0.1446], ["O", 0.6145, 0.894, 0.3074], ["Mg", 0.2069, 0.1624, 0.2952], ["Mg", 0.8566, 0.5606, 0.5405], ["O", 0.0144, 0.2278, 0.4783], ["Mg", 0.2937, 0.6598, 0.0374], ["Mg", 0.2682, 0.4689, 0.3161], ["O", 0.34, 0.0575, 0.268], ["Mg", 0.2892, 0.512, 0.7916], ["O", 0.3235, 0.8696, 0.3982], ["N", 0.8975, 0.656, 0.3925], ["O", 0.3997, 0.5185, 0.944], ["Mg", 0.8145, 0.8657, 0.0371], ["O", 0.2133, 0.3125, 0.3657], ["O", 0.3016, 0.5169, 0.1458], ["Si", 0.0238, 0.4788, 0.695], ["O", 0.9957, 0.3369, 0.7055], ["Mg", 0.9653, 0.0125, 0.191], ["Mg", 0.5612, 0.2832, 0.1318], ["O", 0.1222, 0.8143, 0.5804], ["O", 0.7148, 0.0247, 0.073], ["Mg", 0.7423, 0.9477, 0.7858], ["O", 0.2923, 0.0019, 0.9872], ["O", 0.5333, 0.1404, 0.9714]]}, "structure_after_r2scan": {"lattice_angstrom": [[11.459, -0.086, -0.027], [-0.086, 11.587, 0.203], [-0.027, 0.203, 11.58]], "sites_fractional": [["O", 0.617, 0.9322, 0.8863], ["O", 0.4327, 0.5035, 0.3675], ["N", 0.282, 0.8188, 0.1363], ["Mg", 0.8274, 0.8126, 0.559], ["O", 0.5421, 0.5307, 0.5994], ["Mg", 0.1221, 0.0164, 0.9235], ["O", 0.8915, 0.0606, 0.5962], ["O", 0.5089, 0.7419, 0.5446], ["Mg", 0.7679, 0.9372, 0.3423], ["O", 0.8806, 0.3577, 0.3052], ["O", 0.887, 0.5265, 0.1292], ["N", 0.2432, 0.0697, 0.4838], ["O", 0.4787, 0.0324, 0.452], ["O", 0.9251, 0.1698, 0.1067], ["Mg", 0.0457, 0.3509, 0.3536], ["O", 0.924, 0.8791, 0.4273], ["O", 0.3941, 0.7851, 0.9359], ["Mg", 0.0642, 0.5116, 0.1224], ["O", 0.7809, 0.2408, 0.8386], ["Si", 0.937, 0.7774, 0.3299], ["Mg", 0.0514, 0.6421, 0.8918], ["Mg", 0.3692, 0.173, 0.9791], ["O", 0.413, 0.175, 0.73], ["Mg", 0.5655, 0.1817, 0.4247], ["Mg", 0.1037, 0.7851, 0.1251], ["Mg", 0.5126, 0.0231, 0.237], ["Mg", 0.3211, 0.0574, 0.642], ["Si", 0.1593, 0.8736, 0.7082], ["Mg", 0.9571, 0.8523, 0.8246], ["O", 0.0947, 0.021, 0.3047], ["O", 0.1245, 0.6462, 0.04], ["Mg", 0.788, 0.657, 0.7858], ["Mg", 0.3266, 0.7437, 0.2969], ["Mg", 0.7912, 0.613, 0.0233], ["O", 0.7139, 0.9365, 0.515], ["Mg", 0.6259, 0.4447, 0.4745], ["O", 0.8875, 0.5301, 0.7184], ["Mg", 0.493, 0.366, 0.649], ["Si", 0.5938, 0.0122, 0.9964], ["Mg", 0.1894, 0.2314, 0.5098], ["O", 0.0877, 0.9867, 0.7528], ["N", 0.4995, 0.9351, 0.0843], ["O", 0.7289, 0.6659, 0.5885], ["Mg", 0.3997, 0.7645, 0.7508], ["O", 0.1938, 0.1981, 0.6768], ["Mg", 0.0172, 0.1586, 0.6674], ["Mg", 0.3964, 0.6001, 0.5181], ["N", 0.1126, 0.5024, 0.8099], ["Mg", 0.1462, 0.8953, 0.4238], ["Mg", 0.7503, 0.1533, 0.1873], ["Mg", 0.8088, 0.3611, 0.7114], ["Si", 0.3452, 0.0103, 0.4054], ["O", 0.5829, 0.3586, 0.7931], ["O", 0.0609, 0.9408, 0.0691], ["Si", 0.0527, 0.2136, 0.0584], ["Mg", 0.5904, 0.7999, 0.1756], ["Mg", 0.094, 0.3347, 0.8695], ["O", 0.5285, 0.3124, 0.5035], ["Mg", 0.5962, 0.1827, 0.7905], ["Mg", 0.8739, 0.3578, 0.1341], ["O", 0.3203, 0.6352, 0.6784], ["O", 0.6555, 0.5275, 0.3211], ["O", 0.783, 0.4074, 0.5424], ["O", 0.7177, 0.5228, 0.9049], ["Si", 0.5927, 0.6623, 0.6303], ["Mg", 0.5552, 0.8817, 0.4625], ["O", 0.6863, 0.7451, 0.0518], ["O", 0.0426, 0.3545, 0.048], ["O", 0.248, 0.6316, 0.4294], ["Si", 0.3008, 0.2589, 0.7475], ["Mg", 0.1784, 0.6589, 0.5939], ["Mg", 0.2083, 0.9904, 0.1589], ["Si", 0.3667, 0.8871, 0.0339], ["O", 0.0994, 0.4942, 0.2833], ["O", 0.8731, 0.8415, 0.2146], ["O", 0.0792, 0.7715, 0.3009], ["Si", 0.7506, 0.0615, 0.5734], ["Mg", 0.9685, 0.0659, 0.4252], ["O", 0.114, 0.7763, 0.8035], ["O", 0.7235, 0.1649, 0.483], ["Mg", 0.8423, 0.2813, 0.4524], ["O", 0.897, 0.7155, 0.9266], ["Mg", 0.5742, 0.7727, 0.9235], ["O", 0.7212, 0.3017, 0.0884], ["O", 0.4846, 0.6817, 0.2384], ["Mg", 0.8287, 0.526, 0.2885], ["Si", 0.5247, 0.5511, 0.2712], ["O", 0.0458, 0.1712, 0.924], ["O", 0.8329, 0.8176, 0.721], ["Mg", 0.8516, 0.1258, 0.9457], ["O", 0.0533, 0.5337, 0.5711], ["Mg", 0.7007, 0.3538, 0.9281], ["O", 0.262, 0.2704, 0.8801], ["O", 0.1653, 0.1672, 0.1271], ["Mg", 0.5598, 0.5222, 0.84], ["O", 0.3305, 0.3853, 0.6902], ["O", 0.8497, 0.0749, 0.3012], ["Mg", 0.0783, 0.6102, 0.3896], ["Si", 0.4003, 0.4479, 0.0675], ["O", 0.8704, 0.9679, 0.9024], ["N", 0.5742, 0.6899, 0.7715], ["O", 0.6768, 0.0695, 0.6912], ["O", 0.5902, 0.1716, 0.2563], ["O", 0.2999, 0.9018, 0.7121], ["O", 0.4145, 0.3097, 0.0687], ["O", 0.521, 0.4757, 0.149], ["O", 0.6109, 0.8966, 0.3042], ["Mg", 0.2083, 0.1604, 0.2957], ["Mg", 0.8578, 0.5615, 0.5438], ["O", 0.0136, 0.2267, 0.4805], ["Mg", 0.2946, 0.6629, 0.042], ["Mg", 0.2683, 0.4667, 0.3143], ["O", 0.3435, 0.0589, 0.2668], ["Mg", 0.2871, 0.5106, 0.7906], ["O", 0.3234, 0.8714, 0.3989], ["N", 0.8984, 0.6499, 0.3913], ["O", 0.4034, 0.5172, 0.94], ["Mg", 0.8232, 0.8565, 0.0326], ["O", 0.2136, 0.3095, 0.3628], ["O", 0.2979, 0.5067, 0.1389], ["Si", 0.0199, 0.4762, 0.7016], ["O", 0.9894, 0.3333, 0.7114], ["Mg", 0.964, 0.0098, 0.1929], ["Mg", 0.5662, 0.3017, 0.1533], ["O", 0.125, 0.8225, 0.5821], ["O", 0.7184, 0.0348, 0.0649], ["Mg", 0.7471, 0.9438, 0.7846], ["O", 0.2933, 0.0065, 0.9871], ["O", 0.5384, 0.1348, 0.9502]]}, "run_times": ["r²SCAN and HSE06 on the channel's crystal in our DFT code (8 atoms): 8 s on 16 vCPUs (Intel Xeon).", "melt, quench and vibrations of the glass with PET-MAD, 6 runs (129 atoms): 1,455 to 1,826 s each on 4 vCPUs (Intel Xeon).", "r²SCAN relaxation of the glass in our DFT code, 6 runs (129 atoms): 192 to 346 s each on 16 vCPUs (Intel Xeon).", "levels of the glass in our DFT code, once with HSE06 and twice with dielectric-dependent PBE0, 6 runs (129 atoms): 408 to 715 s each on 16 vCPUs (Intel Xeon).", "melt and quench of the insulator on the channel with PET-MAD, 10 runs (297 atoms): 570 to 1,697 s each on 16 vCPUs (AMD EPYC, Intel Xeon).", "r²SCAN relaxation of the stack in our DFT code, 10 runs (393 atoms): 175 to 640 s each on 16 vCPUs (Intel Xeon)."]}